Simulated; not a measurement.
{"formula": "RbUO2(AsO4)", "space_group": "C2/c", "property": "band gap", "method": {"name": "HSE06, without phonons or spin–orbit coupling, but for the values that name the coupling", "program": "dft", "known_error": ""}, "notes": ["The change that spin–orbit coupling makes to the gap is from HSE06 made self-consistent with it.", "Coordinates of k are in the reciprocal axes of the conventional cell."], "structure": {"cell": {"a": 7.228, "b": 9.391, "c": 10.122, "beta": 98.66}, "sites": [["Rb", "4e", 0, 0.0504, 0.25], ["U", "4c", 0.25, 0.25, 0], ["As", "4e", 0, 0.4707, 0.25], ["O", "8f", 0.0308, 0.1576, 0.9636], ["O", "8f", 0.1386, 0.3682, 0.1695], ["O", "8f", 0.1441, 0.4274, 0.857]], "relaxed_in": "r²SCAN", "starting_structure": "a guess, made by putting other elements into another crystal's structure, and relaxing or resizing it with learned potentials"}, "values": {"band_gap_eV": 4.49, "gap_type": "direct", "valence_top_at": "zone-boundary point k = (0, 1, 0)", "conduction_bottom_at": "zone-boundary point k = (0, 1, 0)", "least_direct_gap_eV": 4.49, "band_gap_with_spin_orbit_eV": 4.19, "least_direct_gap_with_spin_orbit_eV": 4.19}, "ground_state": {"method": "r²SCAN", "program": "dft", "energy_above_hull_meV_per_atom": 0, "band_gap_eV": 2.56, "band_gap_with_spin_orbit_eV": 2.29, "magnetic_order": "none"}, "notes_on_the_results": {"notes": ["A uranyl group also absorbs light from about 2.5 eV (Skrodzki et al., 2018, Sci. Rep. 8, 11629), by an excitation within the group, which a band gap leaves out."]}, "run_times": {"this_property": ["HSE06 single point with band energies (18 atoms, 30 k-points, bands at 4 k-points): 3.0 min on 16 vCPUs (Intel Xeon).", "HSE06 single point (18 atoms, 12 k-points): 47 s on 16 vCPUs (Intel Xeon).", "HSE06+SOC single point (18 atoms, 12 k-points): 6.0 min on 16 vCPUs (Intel Xeon).", "Together these used 2.6 vCPU-hours."]}}